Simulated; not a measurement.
{"formula": "NpPuO6", "space_group": "P-1", "property": "relaxed structure and formation energy", "method": {"name": "r²SCAN+rVV10", "program": "dft", "known_error": "On compounds of Pa to Cm in our tests, with or without rVV10, it missed over 50 measured formation enthalpies by 0.07 to 0.08 eV per atom and 147 volumes by 2.2% on average."}, "notes": ["A learned potential took the relaxation's first steps, and DFT finished it. No distortion of lower symmetry was looked for, except any that an order of spins or orbitals brings, so the crystal may be unstable against one.", "The values with spin–orbit coupling rest on a further run, with no atom moved and the spins started along c. All the others leave it out. With Pa to Cm we haven't tested the coupling's effect on the formation energy against measurement, and it can differ much between functionals and between programs.", "The hull is built from a list of measured and predicted phases of these elements, in the same method. Most of those were relaxed by a learned potential and then loosely by DFT, which in a few left the potential's cell as it was.", "In our tests the cohesive energies of Th to Cm missed by up to 1 eV per atom.", "The density takes Pu's mass number as 244.", "A label such as O1 counts that element's sites, in the structure's order.", "Our list of phases has no other structure of this formula, so none was compared.", "A partly filled 5f shell has several states in r²SCAN, and a calculation can end in one that is up to 0.1 eV per atom above the lowest, with another gap and another ranking of the magnetic orders.", "The moments on neptunium and plutonium are the spins alone, without the orbital moment, which opposes the spin and is usually as large or larger. The real moments on neptunium and plutonium, and their order, may be quite different, or they may vanish.", "Neptunium and plutonium have no stable isotopes, so this crystal is radioactive.", "r²SCAN+rVV10 can choose the wrong magnetic order, or give one to a crystal that really has none."], "caution": "Some of these results are doubtful; see the notes after them.", "structure": {"cell": {"a": 3.712, "b": 4.881, "c": 6.2, "alpha": 83.32, "beta": 71.02, "gamma": 98.98}, "sites": [["Np", "1a", 0, 0, 0], ["Pu", "1g", 0, 0.5, 0.5], ["O", "2i", 0.0421, 0.7317, 0.8178], ["O", "2i", 0.3646, 0.7901, 0.1722], ["O", "2i", 0.305, 0.2545, 0.5159]], "relaxed_in": "r²SCAN+rVV10", "before_relaxation": {"source": "a calculated one from the Alexandria database", "space_group": "P-1", "cell": {"a": 5.176, "b": 5.42, "c": 5.432, "alpha": 78.63, "beta": 63.97, "gamma": 81.44}, "sites": [["Np", "1a", 0, 0, 0], ["Pu", "1g", 0, 0.5, 0.5], ["O", "2i", 0.0012, 0.77, 0.7747], ["O", "2i", 0.2626, 0.7613, 0.1187], ["O", "2i", 0.2727, 0.28, 0.5869]]}}, "values": {"formation_energy_eV_per_atom": -2.792, "energy_above_hull_meV_per_atom": 49, "cohesive_energy_eV_per_atom": 6.01, "band_gap_eV": 0.62, "gap_is_direct": false, "least_direct_gap_eV": 0.7, "density_g_per_cm3": 9.28, "volume_Å3_per_atom": 12.91, "magnetic_order": "antiferromagnetic", "kind_of_order_is_decided_in_this_method": false, "net_moment_μB_per_formula_unit": 0.0, "formation_energy_with_spin_orbit_eV_per_atom": -2.855, "band_gap_with_spin_orbit_eV": 0.55, "dimensions_of_bonding": 3, "is_polar": false, "nearest_neighbours_Å": {"Pu–O": 1.79, "Np–O": 1.82}, "neighbours": {"Np": "6 O (2 at 1.82, 2 at 2.26 and 2 at 2.27 Å, the nearest two 180° apart) [2 more O at 2.88 Å]", "Pu": "8 O (2 at 1.79 and 6 at 2.22 to 2.64 Å, the nearest two 180° apart)", "O1": "1 Np at 1.82 Å and 1 Pu at 2.42 Å", "O2": "1 Pu at 2.22 Å and 2 Np at 2.26 and 2.27 Å", "O3": "2 Pu at 1.79 and 2.64 Å (113° apart)"}, "shortest_distances_of_other_pairs_Å": {"Np–Np": 3.71, "Pu–Pu": 3.71, "Np–Pu": 3.72}, "lowest_mixture_of_other_formulas": [{"formula": "NpO3", "space_group": "I4/mcm", "share_of_atoms": 0.5, "formation_energy_eV_per_atom": -2.945, "structure_is_by_analogy": true}, {"formula": "PuO2", "space_group": "Fm-3m", "share_of_atoms": 0.375, "formation_energy_eV_per_atom": -3.627, "structure_is_from": "the Materials Project"}, {"formula": "O2", "space_group": "C2/m", "share_of_atoms": 0.125, "formation_energy_eV_per_atom": -0.068, "structure_is_from": "the Materials Project"}], "energy_above_that_mixture_meV_per_atom": 49}, "notes_on_the_results": {"notes": ["The crystal's relaxation moved far from the starting structure.", "Through its 6 O, Np shares edges with 2 Np, and corners with 6 Pu. Through its 8 O, Pu shares edges with 2 Pu, and corners with 6 Np.", "The crystal's strongest bonds, judged by their lengths, formed layers before its relaxation, and now form a three-dimensional network. A bond that joins them, Np–O, has shortened from 3.95 to 2.26 Å.", "The formation energy is relative to α-Np, distorted δ-Pu (not its usual form, antiferromagnetic in r²SCAN+rVV10, unlike the real metal) and O₂ molecules.", "The magnetic order is undecided, since the lowest states are too close to rank with confidence.", "Its gap is called direct or indirect in the zone of the magnetic cell, which is twice as large as the crystal's primitive cell and folds its bands. r²SCAN puts the filled 5f levels of neptunium and plutonium too high and the empty ones too low, so the real gap may be much wider than r²SCAN's, as it was by 1.5 to 2 eV in our tests of three dioxides.", "Spin–orbit coupling changes the gap by at most a third, and on average narrows the direct gaps by under a third of the least one, so the bands are taken not to be inverted by it."]}, "run_times": {"relaxation_and_ground_state": ["The learned potential PET-OMat, first guess at the structure, which DFT may not use (8 atoms): 11 s on 4 vCPUs (AMD EPYC).", "r²SCAN+rVV10 single point, 4 runs (8 atoms): from 41 s (120 k-points, light settings) to 2.0 min (80 k-points, spin-polarised) on 4 vCPUs (Intel Xeon), summing to 4.9 min.", "r²SCAN+rVV10 single point, 45 runs (spin-polarised): from 14 s (8 atoms, 128 k-points, light settings) to 8.2 min (16 atoms, 90 k-points, light settings) on 16 vCPUs (Intel Xeon), summing to 51 min.", "r²SCAN+rVV10 relaxation, unconverged (8 atoms, 150 k-points, spin-polarised, 30 steps): 5.8 min on 16 vCPUs (Intel Xeon).", "r²SCAN+rVV10 relaxation (8 atoms, 192 k-points, spin-polarised, 2 steps): 51 s on 16 vCPUs (Intel Xeon).", "r²SCAN+rVV10 single point with band energies, 3 runs (16 atoms, spin-polarised): from 63 s (72 k-points, bands at 14 k-points) to 1.9 min (200 k-points, bands at 351 k-points) on 16 vCPUs (Intel Xeon), summing to 4.3 min.", "r²SCAN+rVV10+SOC single point with band energies, 2 runs (16 atoms, 72 k-points): 5.3 min (bands at 14 k-points) and 10 min (with a search for the band edges over many further k-points) on 16 vCPUs (Intel Xeon).", "Together these used 21 vCPU-hours."]}}